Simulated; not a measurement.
{"formula": "CuRh2F11", "space_group": "Iba2", "property": "magnetic ground state among collinear orders", "method": {"name": "r²SCAN+rVV10", "program": "dft", "known_error": "On insulators without a U in our tests, it told rightly whether a magnet has a net moment or is an antiferromagnet in 124 of 135, missed measured ordered moments by 0.4 μB on average, and gave an order to 9 of 22 that really have none. Its competing phases and elements may have used any of our builds. Put on one zero, their energies agreed within 0.13 meV per atom in nine of ten, but about one magnetic run in fifty ended in another state."}, "notes": ["The moments are spins alone, and a site's is that within a sphere whose radius is about 0.4 of its atom's shortest bond. That holds only a third to three quarters of a 4d or 5d ion's spin.", "A label such as F1 counts that element's sites, in the structure's order.", "Without a U, the gap in r²SCAN+rVV10 of a compound with moments on an open d shell can be several times too narrow."], "caution": "Some of these results are doubtful; see the notes after them.", "values": {"magnetic_order": "ferromagnetic", "kind_of_order_is_decided_in_this_method": false, "net_moment_μB_per_formula_unit": 4.0, "magnetisation_T": 0.24, "site_moments_μB": {"Cu": 0.78, "Rh": 0.74, "F1": 0.06, "F4": 0.05, "F2": 0.16, "F3": 0.17, "F6": 0.11, "F5": 0.08}, "list_of_orders": [{"order": "parallel spins", "energy_meV_per_magnetic_atom": 0}, {"order": "spins opposed in all of the Cu–Rh pairs at 3.17 Å, none at 3.77 Å and none of the Rh–Rh pairs at 4.96 Å", "energy_meV_per_magnetic_atom": 1.0}, {"order": "spins opposed in all of the Cu–Rh pairs at 3.17 Å, none at 3.77 Å and all of the Rh–Rh pairs at 4.96 Å", "energy_meV_per_magnetic_atom": 2.7}, {"order": "Cu opposed to Rh (spins opposed in all of the Cu–Rh pairs at 3.17 Å, all at 3.77 Å and none of the Rh–Rh pairs at 4.96 Å)", "energy_meV_per_magnetic_atom": 5.4}]}, "structure": {"cell": {"a": 7.317, "b": 10.957, "c": 9.551}, "sites": [["Cu", "4a", 0, 0, 0], ["Rh", "8c", 0.1906, 0.4028, 0.2043], ["F", "4b", 0, 0.5, 0.3014], ["F", "8c", 0.0435, 0.3848, 0.0513], ["F", "8c", 0.1027, 0.2656, 0.2892], ["F", "8c", 0.1246, 0.1769, 0.6035], ["F", "8c", 0.1434, 0.0767, 0.8624], ["F", "8c", 0.1905, 0.0465, 0.13]], "relaxed_in": "r²SCAN+rVV10", "starting_structure": "a calculated one from the Alexandria database"}, "ground_state": {"method": "r²SCAN+rVV10", "program": "dft", "energy_above_hull_meV_per_atom": 83}, "notes_on_the_results": {"notes": ["By their coarse meshes of k-points, the list's energies can be several meV off.", "The crystal's relaxation began in space group Ibam with 28 atoms in the primitive cell, and didn't keep that symmetry.", "The magnetic order is undecided, since the lowest states are too close to rank with confidence. One of them has opposed spins and no net moment, and the values are for another. The pairs that F bridges at over 140° are Cu–F–Rh at 3.77 Å (160°).", "This is the lowest state found from 48 collinear starts. The list's distances and energies, per Cu or Rh atom, are from rougher runs with fewer k-points, on one structure close to the final one. With the two compared states relaxed and with the full k-points, the best other state lies 0.5 meV per Cu or Rh atom higher. With the full k-points, and relaxed, the order of another kind that might have come closest (at +1.0 in the rougher runs) lies 0.5 meV per Cu or Rh atom above this state. The list leaves out further states, from +2.8 up.", "Parallel spins gain 92 meV per Cu or Rh atom by a distortion that changes the crystal's symmetry, to which an opposed order led, and the comparison allows for that.", "The ground state leaves out spin–orbit coupling, which is strong on Rh, and can change or remove the moments, and with them the order and any gap."]}}